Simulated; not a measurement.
{"film": "amorphous In–Ga oxide (In:Ga = 1:1)", "defect": "one added H", "series": "Added H atoms in amorphous In–Ga oxide (In:Ga = 1:1), from site to site", "method": "Plane-wave PAW DFT in our DFT code, at the one k-point (¼, ¼, ¼) and at the film's own fixed lattice. r²SCAN found the structures, with the middle of a smooth cutoff at 330 eV in the searches and then at 540 eV. HSE06, DD-PBE0 and HISS are single points at those structures, at 510 eV. DD-PBE0 has 1/ε∞ = 0.275 of exact exchange, by the film's calculated ε∞, and HISS is a double range-separated hybrid. An even number of electrons was relaxed without spin, and then tested for a lower magnetic state in r²SCAN, but in the hybrids only at saddles with a narrow gap. \"HSE06, relaxed\" is no single point, but has each structure converged again in HSE06. At each charge DFT relaxed starting structures about the site, and for a full shell that stayed there a learned potential proposed more. The lowest form at the site was taken, which needn't be the lowest in the cell. Where hops were searched, it then settled, step by step, into any lower minimum that it reaches with its electrons kept, either over less than 0.2 eV or, if that minimum is no hop away, by a way no higher than its lowest hop. Values are for the settled form unless they say otherwise. H was searched throughout one sphere, of radius 3.5 Å about an O, so its forms lie at different places. At +1 it's a hydroxyl. At −1 it was searched as H⁻ on metal, and separately as a hydroxyl beside two electrons that metals trap within 4.2 Å of the H, and a level takes the lower of those in each method unless it says otherwise. That second search mostly began by drawing two metals together as the O between them made way. It had no learned potential, hops or settling, so how fast its form arises is unknown, and charge 0 wasn't started from it. A formation energy has the Fermi level at the conduction edge, counts O from ½O₂ and H from ½H₂ at rest, and has Kumagai and Oba's correction for a charge's images. A level (q/q′) is the Fermi level at which those charges tie. Levels are counted from the same method's conduction edge in the perfect cell, with its atoms at rest, so a negative one is in the gap and a positive one in the band. That edge is at Γ, from a 2×2×2 mesh. Electrons that spread over more than a quarter of the atoms are the band's, and give no value. Atoms' shares and charges, lengths and harmonic wavenumbers are r²SCAN's. A free energy adds the ideal gas and three modes for each atom that comes or goes, and no other change in the film's vibrations or edges. To see whether the glass itself had relaxed, each full shell's form was undone, with any missing O put back in the best of up to 25 holes. A form one hop away wasn't, and may include such a gain. It's the end of one of the lowest few hops, and others may end lower. In, Ga and Zn count as bonded to O within 2.65, 2.35 and 2.5 Å, and to H within 2.45, 2.2 and 2.25. A bond to O is broken or made if it passes that by 0.15 Å on both sides. Coordinates are in Å from the O, the vacant site, the H or the middle of two H.", "film's_making": "The film is modelled by 8 cubic, periodic and stoichiometric cells of 180 atoms, with no surface and no hydrogen of their own. A learned potential cooled each from a melt, at 10 K/ps from 1,900 to 700 K, at no pressure. r²SCAN relaxed the cells to zero pressure, though a cube keeps a shear stress of about 1 GPa, and aged them: it put a vacancy (neutral, and +2) or a proton at each O, or a hydride beside each metal atom, relaxed, undid that and relaxed again, and kept any form that was over 0.04 eV lower with no O–O or metal–metal bond. A wider search can still find lower ones. A sputtered or ALD film isn't made so, and its structure may differ.", "known_errors": "At 34 sites r²SCAN's search was repeated with twice the effort and another seed. Of their 60 forms, 49 kept their energy within 0.05 eV. Seven came out lower, by up to 0.4 eV (about 30% of r²SCAN's gap), and four higher, by up to 0.75. Forms in five compositions were relaxed again in cells eight times as large, in r²SCAN at the lower cutoff and with no new search. Some bare vacancies then gave their electrons to the band, and fell by 0.4 to 1.5 eV (30% of r²SCAN's gap or more), so the small cell can hold forms that a film wouldn't. They were all three neutral ones whose filled level lay within 0.3 eV of the conduction edge, three of 13 from there to 0.7, and seven of nine at +1 within 0.6, but none of 13 deeper forms. With electrons kept at the defect, 39 levels moved by 0.05 eV (root mean square; 4% of that gap), and 81 formation energies by 0.06, but 20 others, in which more than five atoms move over 0.5 Å, by 0.18 (15%). At the same structures, 16 r²SCAN levels differed in VASP by 0.04 eV, and 40 formation energies by 0.07 (root mean squares; 3 and 5% of the gap). From each method's conduction edge, 29 levels lay on average 0.57 eV higher in r²SCAN than in the RPA with G₀W₀'s edge, and 0.40 higher in HSE06 (19 and 14% of G₀W₀'s gap). DD-PBE0's and HISS's differed from the RPA's by 2 and 5% of it (root mean squares), though their gaps are 17% wider. Those tests were made before the hydroxyl was searched at −1. With about twice the starts its energy stayed within 0.05 eV at 17 of 24 sites, fell at six, by up to 0.3 eV (about 25% of r²SCAN's gap), and rose at one, by 0.4. A site then also starts from the whole cell's other minima, which lowered about one in eight, by a median of 0.3 eV and up to 1.2. Others may be missed by as much. In cells eight times as large, 20 forms with two electrons trapped beside one H were relaxed again too. Five of the nine whose filled level lay over r²SCAN's conduction edge or within 0.3 eV of it gave them to the band, but none of 11 deeper ones. With their electrons kept, their levels moved by 0.05 eV (root mean square; 3% of r²SCAN's gap). With the hydroxyl, 13 r²SCAN levels differed in VASP by 0.02 eV (2% of the gap), and 11 lay on average 0.57 eV over the RPA's, HSE06's 0.36 over, DD-PBE0's 0.04 under and HISS's 0.06 over (19, 12, 1 and 2% of G₀W₀'s gap). The correction for images puts its whole charge at the H, which by a model of two point charges lowers its level by about 0.02 eV.", "lab_check": "We found no measured thermodynamic level or formation energy of this defect in an amorphous film, so those and their trends with composition are unchecked. r²SCAN and HSE06 make H a shallow donor in crystalline ZnO, In₂O₃ and β-Ga₂O₃, as H or muonium is observed to be, while DD-PBE0 and HISS put its (+1/−1) level 0.3 eV under β-Ga₂O₃'s conduction edge. In dense amorphous InGaZnO₄ each method makes the lowest H⁺ stabler than the lowest H⁻ up to the conduction edge, in all eight cells, and in HSE06 no neutral atom was stable at any of 58 sites, as measured carriers and muons imply. A hydroxyl beside two trapped electrons, which was searched after that check, is stabler than the cell's lowest H⁺ at the edge in one of them in DD-PBE0 and HISS, and in none in r²SCAN or HSE06. With no bar set, H⁻'s filled level there (at the 50 or so sites where it stood out from the valence band) was on average 27% shallower in HSE06 than a measured state that grows with H but may be OH's, and 3 to 6% deeper in HISS and DD-PBE0. Five of hydrogen's harmonic wavenumbers in crystalline ZnO and In₂O₃ were 5.3% from measured ones in r²SCAN (root mean square, with the stretches' anharmonicity taken out), which just misses our bar of 5%. HSE06's gap of amorphous InGaZnO₄ is 21% under measured ones, and DD-PBE0's and HISS's are 8 to 9% over.", "cell": {"atoms": "In36 Ga36 O108", "side_Å": 13.2, "film's_density_g/cm³": 6.02}, "site": "cell 3, site 88, an O that was chosen at random, apart from its cell's others", "cell's_gap_eV": {"r²SCAN": 1.75, "HSE06": 2.8, "DD-PBE0": 3.75, "HISS": 3.79, "HSE06, relaxed": 2.83}, "calculated_static_permittivity_in_the_correction": 12.9, "charges": [{"charge": "+1", "starting_structures": "61, of which 13 went to another place or bonding", "hydrogen_is": "a hydroxyl", "hydrogen": [{"nearest_O_Å": 0.989, "next_O_Å": 1.72, "between_those_O_Å": 2.65, "nearest_O's_metals": "In at 2.15 Å (6 O), Ga at 2.28 Å (5 O), In at 2.39 Å (6 O)", "Bader_charge_e": 0.61}], "from_the_chosen_site_Å": 3.19, "film's_change": {"furthest_move": "In by 1.50 Å", "move_over_0.5_Å": "5 In, 2 Ga and 3 O", "bonds_broken": "9 In–O and 1 Ga–O", "bonds_made": "7 In–O and 3 Ga–O"}, "atoms_within_3.5_Å_xyz": "H 0.00 0.00 0.00; O -0.82 0.15 -0.54; O 1.31 -0.91 0.63; In 0.59 -2.38 -0.89; In -2.50 -0.94 0.26; O -0.95 -2.49 0.62; Ga -1.52 2.31 -0.50; Ga 2.61 0.31 1.09; In -0.14 0.36 -2.82; O -0.75 2.50 1.19; O 2.10 1.96 0.42; In 0.35 -1.90 2.27; O -0.56 2.27 -2.05; O -0.32 0.13 3.15; O -0.36 -1.71 -2.66; O 2.00 0.85 -2.39; Ga -1.51 1.44 2.50; O -2.80 0.20 1.99", "H's_wavenumbers_cm⁻¹": [3238, 1064, 938], "formation_energy_eV": {"r²SCAN": -1.13, "HSE06": -1.07, "DD-PBE0": -0.68, "HISS": -0.72, "HSE06, relaxed": -1.0}, "of_which_the_images'_correction_in_r²SCAN_eV": 0.14}, {"charge": "0", "searched_without": "any start from the hydroxyl beside trapped electrons, which with one electron may be a form too, and the lowest", "starting_structures": "2, of which 2 gave electrons to the conduction band", "no_form": "r²SCAN found none here, and the hybrids weren't tried."}, {"charge": "−1", "searched_as": "H⁻ on metal", "starting_structures": "45, of which 5 went to another place or bonding and 13 gave electrons to the conduction band", "hydrogen_is": "H on metal", "hydrogen": [{"nearest_O_Å": 2.313, "its_metals": "Ga at 1.64 Å (4 O), In at 1.80 Å (5 O)", "Bader_charge_e": -0.45}], "from_the_chosen_site_Å": 2.39, "film's_change": {"furthest_move": "In by 0.83 Å", "move_over_0.5_Å": "2 In, 1 O and 1 Ga", "bonds_broken": "2 In–O and 1 Ga–O", "bonds_made": "2 In–O and 1 Ga–O"}, "atoms_within_3.5_Å_xyz": "H 0.00 0.00 0.00; Ga 1.54 -0.49 -0.29; In -1.75 0.01 -0.42; O 1.74 0.00 1.53; O -1.66 1.60 1.11; O 1.69 0.26 -1.96; O 0.91 -2.11 -1.22; O -1.56 -2.13 0.48; O -1.54 1.69 -1.64; O -1.39 -1.00 -2.42; Ga 1.84 1.75 2.08; In -0.53 -2.25 2.35; O -1.84 -0.64 2.86; O 3.03 -1.70 0.05", "H's_wavenumbers_cm⁻¹": [2031, 872, 538], "highest_filled_Kohn–Sham_level_with_over_8%_on_H,_where_near_or_over_the_valence_edge_eV": {"r²SCAN": -1.2, "HSE06": -2.08, "DD-PBE0": -2.99, "HISS": -2.91, "HSE06, relaxed": -2.17}, "formation_energy_eV": {"r²SCAN": 1.43, "HSE06": 1.29, "DD-PBE0": 0.88, "HISS": 0.88, "HSE06, relaxed": 1.25}, "of_which_the_images'_correction_in_r²SCAN_eV": 0.1, "to_add_for_a_free_energy_eV": {"for its H, against 0.05 bar of H₂": {"100 °C": 0.33}}}, {"charge": "−1", "searched_as": "a hydroxyl beside two trapped electrons", "starting_structures": "92, of which 58 gave electrons to the conduction band, 6 went to another place or bonding and 5 trapped their charge elsewhere in the film. The structure given was relaxed from a minimum of another search in this cell", "hydrogen_is": "a hydroxyl", "hydrogen": [{"nearest_O_Å": 0.966, "next_O_Å": 2.34, "between_those_O_Å": 3.09, "nearest_O's_metals": "In at 2.12 Å (5 O), In at 2.13 Å (6 O)", "Bader_charge_e": 0.58}], "trapped_electrons": {"of_the_highest_filled_level": "Ga with 3 O has 16% (and gains 0.45 e), In with 4 O has 15% (and gains 0.49 e)", "closest_of_those_metals": "Ga–In at 2.56 Å, against 3.23 in the perfect film"}, "from_the_chosen_site_Å": 3.02, "film's_change": {"furthest_move": "Ga by 1.02 Å", "move_over_0.5_Å": "1 Ga and 2 O", "bonds_broken": "1 In–O and 1 Ga–O", "bonds_made": "1 Ga–O"}, "atoms_within_3.5_Å_xyz": "H 0.00 0.00 0.00; O 0.58 -0.77 -0.04; O -2.32 0.28 -0.14; In 0.53 -1.83 -1.88; In 2.68 -0.60 0.31; O -0.78 1.47 2.24; O 2.39 1.50 -0.20; In -2.06 -0.20 2.04; O -0.62 -1.72 2.26; O -1.56 -1.98 -1.68; O -0.32 2.68 -1.39; O 1.56 -0.15 -2.75; In 1.00 3.02 0.29; Ga -2.97 -1.38 -0.61; Ga 1.04 -1.41 2.91; In -2.43 1.85 -1.50; O 1.73 0.32 2.92", "H's_wavenumbers_cm⁻¹": [3732, 784, 565], "trapped_electrons'_Kohn–Sham_level_eV": {"r²SCAN": 0.21, "HSE06": -0.18, "DD-PBE0": -0.95, "HISS": -0.55, "HSE06, relaxed": -0.54}, "formation_energy_eV": {"r²SCAN": 1.01, "HSE06": 0.91, "DD-PBE0": 0.57, "HISS": 0.79, "HSE06, relaxed": 0.84}, "of_which_the_images'_correction_in_r²SCAN_eV": 0.09, "to_add_for_a_free_energy_eV": {"for its H, against 0.05 bar of H₂": {"100 °C": 0.43}}, "relaxed_at_+1,_in_r²SCAN_at_the_lower_cutoff": {"over_the_form_given_at_+1_eV": 0.43, "film's_furthest_atom_from_its_first_place_Å": 0.22}}], "level_(+1/−1)_from_the_conduction_edge_eV": {"r²SCAN": 1.07, "HSE06": 0.99, "DD-PBE0": 0.62, "HISS": 0.75, "HSE06, relaxed": 0.92}, "that_level_with_each_form_at_−1_eV": {"searched as H⁻ on metal": {"r²SCAN": 1.28, "HSE06": 1.18, "DD-PBE0": 0.78, "HISS": 0.8, "HSE06, relaxed": 1.12}, "searched as a hydroxyl beside two trapped electrons": {"r²SCAN": 1.07, "HSE06": 0.99, "DD-PBE0": 0.62, "HISS": 0.75, "HSE06, relaxed": 0.92}}, "stable_charge_at_the_conduction_edge,_before_any_hop": {"r²SCAN": "+1", "HSE06": "+1", "DD-PBE0": "+1", "HISS": "+1", "HSE06, relaxed": "+1"}, "those_methods_agree_on_it": true, "notes": ["At charge +1, the film doesn't go back once the defect is undone, but in r²SCAN stays 0.20 eV over where it began.", "In the first form at −1, the film doesn't go back once the defect is undone, but in r²SCAN stays 0.09 eV over where it began.", "In the second form at −1, in r²SCAN and HSE06, the highest filled level lies over the conduction edge or within 0.3 eV of it, so in a larger cell the band may take its electrons."], "note_on_the_runs": "A run of rough relaxations has up to four, with the time of all and the steps of the longest.", "run_times": ["rough r²SCAN relaxations of a search, in our DFT code, 33 runs (180 to 181 atoms): 62 to 680 s each on 8 vCPUs (AMD EPYC, Intel Xeon).", "relaxations with a learned potential, and not DFT, 2 runs (181 atoms): 7 to 8 s each on one shared H100.", "rough r²SCAN relaxations of a search, in our DFT code, 29 runs (180 to 181 atoms): 101 to 3,656 s each on 4 vCPUs (AMD EPYC, Intel Xeon).", "r²SCAN relaxation and single point, in our DFT code, 5 runs (180 to 181 atoms): 178 to 281 s each on 8 vCPUs (AMD EPYC).", "single points in HSE06, DD-PBE0, HISS, with the search for lower states, in our DFT code, 2 runs (181 atoms): 44 to 54 s each on one H100.", "HSE06 relaxation and single point, in our DFT code, 2 runs (181 atoms): 28 to 29 s each on one H100.", "r²SCAN force constants by finite differences, in our DFT code, 3 runs (181 atoms): 326 to 389 s each on 8 vCPUs (AMD EPYC).", "single points in HSE06, DD-PBE0, HISS, with the search for lower states, in our DFT code, 2 runs (180 to 181 atoms): 44 to 48 s each on one H200.", "HSE06 relaxation and single point, in our DFT code, 2 runs (180 to 181 atoms): 23 to 28 s each on one H200.", "the molecule H₂ in each method, in our DFT code (2 atoms): 149 s on 8 vCPUs (AMD EPYC).", "r²SCAN relaxation and single point, in our DFT code (180 atoms): 14 s on one H200.", "single points in r²SCAN, HSE06, DD-PBE0, HISS, with the search for lower states, in our DFT code (180 atoms): 140 s on one H200.", "single points in HSE06, with the search for lower states, in our DFT code (180 atoms): 39 s on one H200."]}